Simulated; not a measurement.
{"formula": "Ba3Mn2O6", "space_group": "I4/mmm", "property": "orbital make-up of the electronic states", "method": {"name": "r²SCAN+U (U = 1.7 eV on Mn), with Löwdin's projections of the states", "program": "our DFT code", "known_error": "In our tests on eleven compounds of Cr to Ni, VASP's U, which acts on other orbitals than our DFT code's, gave the d states 1 to 9 points more of the valence edge, in one made the lowest empty state another band's, and moved the d states' centre up by up to 0.4 eV and the anion's p down by up to 0.6 in the five where those were compared, while another choice of orbitals often changes a share by 10 to 60% of itself."}, "notes": ["Our DFT code projects the states on free atoms' orbitals, made orthogonal by Löwdin's method, and our own script averages over energy, so counts and shares are approximate.", "A shell's centre is the mean energy of the middle 80% of its filled states, over all its element's atoms, and its marks are the means around their 10% and 90% points. Its count includes its share of the bonds, so a formally empty shell has one too.", "What a shell has below the lowest energy that is counted, as in the 2s bands of N, O and F, is left out, so its count can be short.", "Energies are from the Fermi level, and states are counted down to −12 eV, or −17 for Ba 5p. A shell may have gaps between its marks, so its centre is a mean and needn't be a level. Weight in a distant band can pull a mark far out, and the centre too.", "The U lowers the filled states of the shell that it acts on and raises the empty ones, so these figures depend on its size.", "Densities of states are of both spins, and are converged to about 5%, except beside narrow peaks and in dips. Those at the Fermi level are averaged over about 0.1 eV, so beside a steep edge they take in its tail.", "The rest of the states lies in shells that aren't named, such as most elements' outer s, or in no orbital, as between the atoms. Most metals' empty p shells aren't projected on, so their neighbours' counts and shares take in part of that weight.", "The empty d shell of Ba is projected on for the shares, and not for the counts.", "The d shell of Ba is wide enough to take in part of the neighbours' states, so its weight at the Fermi level can be too high.", "These states are calculated without spin–orbit coupling, which would split Ba 5p.", "The remaining notes are on the crystal's structure and ground state.", "r²SCAN+U can choose the wrong magnetic order, or give one to a crystal that really has none."], "caution": "The crystal's structure or ground state is in some doubt; see the notes after the results.", "structure": {"cell": {"a": 3.948, "c": 21.745}, "sites": [["Ba", "2a", 0, 0, 0], ["Ba", "4e", 0, 0, 0.1831], ["Mn", "4e", 0, 0, 0.3995], ["O", "4e", 0, 0, 0.3084], ["O", "8g", 0, 0.5, 0.0872]], "relaxed_in": "r²SCAN+U (U = 1.7 eV on Mn)", "starting_structure": "a calculated one from the Alexandria database"}, "values": {"filled_shells": {"Ba 5p": {"electrons_per_atom": 5.9, "centre_eV": -11.36, "lower_mark_eV": -11.9, "upper_mark_eV": -10.1}, "Mn 3d": {"electrons_per_atom": 5.0, "centre_eV": -3.89, "lower_mark_eV": -5.4, "upper_mark_eV": -1.1}, "O 2p": {"electrons_per_atom": 5.2, "centre_eV": -2.68, "lower_mark_eV": -5.1, "upper_mark_eV": -1.1}}, "states_at_the_fermi_level_per_eV_per_atom": 0.15, "mean_states_per_eV_per_atom_in_ranges_from_the_fermi_level": {"−1.5 to 0 eV": 0.51, "−0.3 to 0 eV": 0.34, "0 to 0.3 eV": 0.086, "0 to 1.5 eV": 0.083}, "shares_at_the_fermi_level_percent": {"O 2p": 59, "Mn 3d": 34, "Ba 5d": 2, "the rest": 5}, "states_at_the_fermi_level_per_eV_per_atom_of_its_element": {"Ba 5d": 0.012, "Mn 3d": 0.29, "O 2p": 0.16}}, "ground_state": {"method": "r²SCAN+U", "program": "our DFT code", "energy_above_hull_meV_per_atom": 56, "magnetic_order": "antiferromagnetic", "kind_of_order_is_decided_in_this_method": false}, "notes_on_the_results": {"notes": ["Within 1.5 eV of the Fermi level the density of states, per eV and atom and averaged over about 0.1 eV, is highest (1.36) at the lower end of that range. Within 1.5 eV of the Fermi level it is lowest (0.050) at the upper end of that range.", "The remaining notes are on the crystal's structure and ground state.", "The Mn ions lie on a symmetry axis and, by a rough count from the net moment, may have their d level partly filled, and no run started from a Jahn–Teller distortion that alternates from ion to ion. So r²SCAN+U could have missed a gap that needs such a distortion, or an order of the orbitals or charges.", "The electrons with a U may settle in several states, and this is the lowest that a search found in this cell.", "The crystal comes out as a metal with its U, which suits insulators: a U favours moments, and an order of charges or orbitals that would open a gap can be missed."]}, "run_times": {"this_property": ["Our DFT code, r²SCAN+U single point with density of states, 2 runs (22 atoms, 243 k-points, 867-point k-mesh for the density of states, spin-polarised): 48 to 59 s each on 16 vCPUs (AMD EPYC).", "Of these, the runs added for the analysis of the shells (methods run: r²SCAN+U) used 13 vCPU-minutes.", "Of these, the runs added for the analysis of the Fermi level (methods run: r²SCAN+U) used 16 vCPU-minutes.", "A calculation may also rest on runs that weren't added for it."]}}